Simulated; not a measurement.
{"step": "TiCpCl2* → TiCl2* + (Cp)*", "abbreviations": {"Cp": "cyclopentadienyl, C5H5"}, "face": "Ti₅Si₃(0001)", "about": "Part of a network of reactions for the thermal atomic layer deposition of Ti5Si3 on itself. The slab was cut from the crystal at rev-vdW-DF2's lattice (a = 7.444, c = 5.105 Å), and is 7.7 Å thick, with its lowest 53% of atoms held and Si and Ti outermost. In rev-vdW-DF2 it had the lowest surface energy of 13 endings of 3 low-index faces that aren't polar, each in its smallest cell, at chemical potentials midway between those of the film's equilibria with its two neighbouring solids. It's a magnet in rev-vdW-DF2, with up to 0.3 μB on an atom, and the learned potentials that proposed its structures take no spin. In rev-vdW-DF2's tests of this slab with Cl, CO and an adatom, a finer k-mesh than the energies' moved an energy of adsorption by up to 0.005 eV (0.2%), and more held layers by 0.08 eV (3.8%), where the percentages are of those energies' mean size. The moments lie in the slab's held underside, and the calculated crystal has none. They vary by a few μB a cell with the method and the k-mesh, at little cost in energy. r²SCAN+rVV10 would make the clean slab a stronger magnet, and 10 meV an atom lower than without spin, but that state isn't used.", "method": "Plane-wave PAW DFT in our DFT code. rev-vdW-DF2 made the structures and vibrations, from starts that learned potentials proposed, and r²SCAN+rVV10, optB88-vdW and RPBE are single points on those structures. optB88-vdW is close kin to rev-vdW-DF2, so their agreement shows little, and RPBE has no dispersion, so it binds large fragments too weakly. A star marks what is adsorbed. Each fragment is alone in its cell on a clean face, where a film that grows is crowded and rough. Energies are electronic, with no zero-point energy unless they say so. The slab is Ti54Si36, with its lowest 48 atoms held, in a cell of 1.44 nm² by 25 Å, with a dipole correction. Its k-mesh is 2×2 shifted for structures and 3×3 shifted for energies, which are extrapolated from a Gaussian smearing of 0.2 eV. Each energy had a search for lower electronic states. rev-vdW-DF2's also tested for a magnet, and the other methods have spin only where it found one. Wavenumbers are with the slab held still, so by the reduced mass the stretch of a bond to one of its atoms is too low, by up to about half where that atom is much the lighter. Reactants and products are each at their lowest found, and apart, from runs that aren't among those timed here. Atoms count as bonded within 1.22 times the sum of their covalent radii plus 0.1 Å, and hollows of different stacking aren't told apart.", "search": "The learned potential PET-MAD began 32 scans, and refined the lowest, which it also tried at 24 other places. Another learned potential climbed from 32 copies of the lowest tops. DFT tried 4 of the lowest paths, and a lower one may exist. Moves between sites and conformers are taken to be faster than the step. One calculator jumped between all these structures, which is the likely cause of any warning on its trajectory's energy.", "known_errors": ["Against 15 barriers of small molecules on Ru, Rh, Ir and NiAl, derived from measurements (three are those of functionals that match molecular beams, one of them RPBE), the mean absolute error was 0.41 eV (46% of the mean size) in rev-vdW-DF2, 0.50 (55%) in r²SCAN+rVV10, 0.35 (39%) in optB88-vdW and 0.16 (18%) in RPBE. On average rev-vdW-DF2 put the 7 from the gas 0.56 eV (77%) too low, the 5 splittings on the surface 0.29 eV (31%) too low and the 3 recombinations 0.28 eV (22%) too high. In rev-vdW-DF2, 29 differences between them of over 0.2 eV (0.87 on average) were 58% off, and 86% had the right sign. So rev-vdW-DF2 missed our pass mark (0.2 eV and 25%, with differences under 50% off and 85% right in sign). RPBE met it. Trends between faces are barely tested. No measured case had a halogen, a precursor or a large ligand, or was on Mo or a silicide.", "In all 26 whole reactions that were checked against tabulated enthalpies (of metal halides, carbonyls and RuO₄), all four methods put the way from the gaseous precursor to the film too far uphill, by a mean 1.6 to 1.9 eV a molecule (47% to 57% of the mean size). Their spread doesn't show this error, and how it's shared among the steps is unknown.", "A random 162 steps were searched again on PET-MAD alone, about three times as hard and from another seed. In rev-vdW-DF2 its top was over 0.1 eV lower (about 14% of a typical barrier) in 24, and that much higher in 11. Only 10 of the lower ones were converged saddles that lead to the products, and those were at most 0.5 eV lower.", "As a test of the program alone, VASP made r²SCAN+rVV10 single points on the same structures for 1099 steps of smaller fragments without spin. Its barriers differed from our DFT code's by a mean 0.004 eV (0.6% of their mean size), and by at most 0.03."], "outcome": "The top is a saddle that was converged on DFT's forces, with a negative curvature along its mode. DFT relaxations from its two sides gave the structures before and after it. Those could stop at 0.05 eV/Å, so either may be a shelf and no true minimum.", "top_above_the_reactants_eV": {"rev-vdW-DF2": 0.66, "r²SCAN+rVV10": 0.69, "optB88-vdW": 0.7, "RPBE": 0.76, "range": "0.10 eV, 14% of their mean size (0.04 eV without RPBE)"}, "reaction_energy_eV": {"rev-vdW-DF2": 0.18, "r²SCAN+rVV10": 0.21, "optB88-vdW": 0.18, "RPBE": 0.03, "range": "0.18 eV, 120% of their mean size (0.03 eV without RPBE)", "signs": "too near zero to tell"}, "rates": {"about": "By transition-state theory, at kT/h over the highest in free energy of the top and the two sides, with no tunnelling, diffusion or count of equivalent paths. Where two fragments meet, a constant is per site, and is to be multiplied by both coverages. The adsorbate's atoms vibrate harmonically on a rigid slab, with imaginary modes and those under 50 cm⁻¹ raised to that, which understates the entropy of what is loosely bound.", "°C": [200, 300, 400], "forward": {"rev-vdW-DF2_zero_point_change_to_the_top_eV": -0.05, "rev-vdW-DF2_prefactor_over_the_top_at_300_°C_per_s": "4.5e+12", "log10_rate_constant_per_s": {"rev-vdW-DF2": [6.2, 7.3, 8.2], "r²SCAN+rVV10": [5.9, 7.1, 7.9], "optB88-vdW": [5.7, 6.9, 7.8], "RPBE": [5.1, 6.4, 7.4], "range": [1.1, 0.9, 0.8], "range_without_RPBE": [0.5, 0.4, 0.4]}}, "backward": {"rev-vdW-DF2_zero_point_change_to_the_top_eV": -0.08, "rev-vdW-DF2_prefactor_over_the_top_at_300_°C_per_s": "2.9e+12", "log10_rate_constant_per_s": {"rev-vdW-DF2": [8.2, 8.9, 9.5], "r²SCAN+rVV10": [8.2, 9.0, 9.5], "optB88-vdW": [7.7, 8.6, 9.2], "RPBE": [5.5, 6.8, 7.6], "range": [2.7, 2.2, 1.9], "range_without_RPBE": [0.5, 0.4, 0.3]}}}, "in_rev-vdW-DF2": {"apart": {"TiCpCl2*": "Ti to 3 Si and 4 Ti; C to 1 Ti (×3); C to 2 Ti (×2); Cl to 1 Ti (×2)", "TiCl2*": "Ti to 3 Si and 4 Ti; Cl to 1 Ti (×2)", "(Cp)*": "C to 2 Ti (×2); C to 1 Ti (×3)"}, "along_the_path": {"before": {"eV_against_the_top_on_the_structures_mesh": -0.25, "parting_Ti1–C2_Å": 2.51, "bonded": "Ti to 3 Si and 4 Ti; C to 1 Ti (×3); C to 2 Ti (×2); Cl to 1 Ti (×2)"}, "top": {"eV_against_the_top_on_the_structures_mesh": 0.0, "parting_Ti1–C2_Å": 2.71, "bonded": "Ti to 3 Si and 4 Ti; C to 2 Ti (×2); C to 1 Ti (×2); C to 3 Ti; Cl to 1 Ti (×2)"}, "after": {"eV_against_the_top_on_the_structures_mesh": -0.42, "parting_Ti1–C2_Å": 3.94, "bonded": "Ti to 3 Si and 4 Ti; C to 1 Ti (×3); C to 2 Ti (×2); Cl to 1 Ti (×2)"}}, "at_the_top": {"bonds_to_the_slab_Å": {"Ti1–Ti(s)": [2.57, 3.03, 3.13, 3.14], "Ti1–Si(s)": [2.65, 2.67, 2.77], "C2–Ti(s)": [2.44, 2.64], "C4–Ti(s)": [2.37], "C6–Ti(s)": [2.31], "C8–Ti(s)": [2.35, 2.67], "C10–Ti(s)": [2.3, 2.54, 2.57], "Cl12–Ti(s)": [2.43], "Cl13–Ti(s)": [2.46]}, "own_bonds_Å": {"C2–C4": 1.49, "C4–C6": 1.4, "C6–C8": 1.43, "C2–C10": 1.52, "C8–C10": 1.48, "Ti1–Cl12": 2.48, "Ti1–Cl13": 2.46}, "bader_charge_e": -1.26, "bader_charges_e": {"Ti1": 1.24, "C2": -0.38, "C4": -0.16, "C6": -0.12, "C8": -0.26, "C10": -0.46, "Cl12": -0.68, "Cl13": -0.68}, "work_function_eV": {"clean": 4.54, "with_it": 4.34}, "d_band_centre_of_the_bonded_atoms_when_clean_eV": 0.99, "moment_of_the_cell_μB": {"clean": 2.07, "with_it": 0.73}, "largest_move_of_a_slab_atom_Å": 0.3, "wavenumbers_cm-1": "27i 82 85 99 116 126 144 171 184 197 228 275 281 284 299 446 515 687 728 748 766 791 855 871 901 965 982 1031 1063 1116 1205 1269 1338 1398 2603 2970 3060 3123 3143", "structure_Å": "Ti1 0.00 0.00 1.27; C2 -2.62 -0.51 1.74; H3 -1.88 -0.09 2.49; C4 -3.09 -1.89 2.08; H5 -2.42 -2.70 2.33; C6 -4.48 -1.89 2.28; H7 -5.07 -2.74 2.62; C8 -5.03 -0.61 1.90; H9 -5.99 -0.25 2.28; C10 -3.90 0.28 1.56; H11 -3.92 1.30 1.97; Cl12 0.35 -2.16 2.42; Cl13 1.78 1.25 2.41; Ti(s) 0.12 0.11 -1.29; Ti(s) 2.23 1.84 0.06; Ti(s) 0.61 -2.72 0.07; Ti(s) -2.59 0.96 -0.21; Si(s) 2.24 -0.78 -0.16; Si(s) -1.60 -1.43 -0.28; Si(s) -0.32 2.32 -0.01; Ti(s) -4.20 -1.69 -0.01; Ti(s) -5.65 0.90 -0.21"}}, "doubts": ["Some of these results are doubtful; see the notes after them."], "notes_on_the_results": {"doubts": ["TiCpCl2* has no spin in r²SCAN+rVV10, which would make the slab a stronger magnet. Its energy includes rev-vdW-DF2's change with spin less the clean slab's, of -0.05 eV.", "TiCpCl2* had the program's warning on its electronic state: unconfirmed state.", "TiCpCl2* has a ring that lies on the slab, and holds its Ti by only one carbon, so it's well on the way to splitting.", "TiCl2* has no spin in r²SCAN+rVV10, which would make the slab a stronger magnet. Its energy includes rev-vdW-DF2's change with spin less the clean slab's, of -0.05 eV.", "TiCl2* had the program's warning on its electronic state: unconfirmed state.", "(Cp)* has no spin in r²SCAN+rVV10, which would make the slab a stronger magnet. Its energy includes rev-vdW-DF2's change with spin less the clean slab's, of -0.02 eV.", "(Cp)* had the program's warning on its electronic state: unconfirmed state.", "The top has no spin in r²SCAN+rVV10, which would make the slab a stronger magnet. Its energy includes rev-vdW-DF2's change with spin less the clean slab's, of -0.04 eV.", "The top had the program's warning on its electronic state: changed order, unconfirmed state."]}, "run_times": ["a search for a fragment's poses with the learned potential PET-MAD (103 atoms): 712 s on 16 vCPUs (AMD EPYC).", "a search for a step's saddles with the learned potential PET-MAD (103 atoms): 1,324 s on 16 vCPUs (AMD EPYC).", "rev-vdW-DF2 search for a saddle and its ends in our DFT code, with the learned potential PET-MAD choosing the steps, 4 runs (103 atoms): 524 to 8,546 s each on 16 vCPUs (AMD EPYC, Intel Xeon).", "rev-vdW-DF2 relaxation of a slab in our DFT code (90 atoms): 360 s on 16 vCPUs (AMD EPYC).", "rev-vdW-DF2 single point on a slab in our DFT code, with a search for lower electronic states, 4 runs (90 to 103 atoms): 38 to 9,352 s each on 16 vCPUs (AMD EPYC, Intel Xeon).", "r²SCAN+rVV10 single point on a slab in our DFT code, with a search for lower electronic states, 2 runs (90 to 103 atoms): 334 to 628 s each on 16 vCPUs (Intel Xeon).", "optB88-vdW single point on a slab in our DFT code, with a search for lower electronic states (90 atoms): 889 s on 16 vCPUs (AMD EPYC).", "RPBE single point on a slab in our DFT code, with a search for lower electronic states (90 atoms): 1,175 s on 16 vCPUs (AMD EPYC).", "searches for saddles and their ends with a learned potential, and not DFT (103 atoms): 34 s on one shared H100.", "rev-vdW-DF2 single point on a slab in our DFT code, with a search for lower electronic states (103 atoms): 958 s on 32 vCPUs (AMD EPYC).", "optB88-vdW single point on a slab in our DFT code, with a search for lower electronic states (103 atoms): 411 s on 32 vCPUs (AMD EPYC).", "RPBE single point on a slab in our DFT code, with a search for lower electronic states (103 atoms): 381 s on 32 vCPUs (AMD EPYC).", "rev-vdW-DF2 force constants of an adsorbate by finite differences in our DFT code, 3 runs (103 atoms): 999 to 1,613 s each on 16 vCPUs (AMD EPYC, Intel Xeon)."]}